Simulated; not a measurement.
{"formula": "La2Si2O7", "space_group": "P-1", "property": "infrared spectrum", "method": {"name": "r²SCAN, from the harmonic vibrations at Γ and the Born charges", "program": "dft", "known_error": "In our tests of r²SCAN on 200 measured infrared and Raman lines of 41 crystals, half of the frequencies were within 1.6% and nine in ten within 7%, soft ones worst, but no intensity was compared with a measurement."}, "notes": ["By symmetry, the optical modes are 66Ag, seen in Raman spectra alone; and 63Au, seen in infrared spectra alone.", "Only a few kinds of bond are examined in naming a mode's motion, so it may also stretch others.", "The lines are at their harmonic, transverse frequencies. Stability away from Γ wasn't calculated. Intensities are areas, averaged over directions and for a mole of the formula as it's written. A relative one has the largest as 100, and is null where symmetry forbids the line. Only the main shares of the kinetic energy are given.", "The remaining notes are on the crystal's structure and ground state.", "A crystal with this formula and space group has been made, but this one began from another, predicted structure, and needn't have the same arrangement of atoms.", "The gap in r²SCAN is typically 20 to 30% too narrow, by our tests."], "caution": "Some of these results are doubtful; see the notes after them.", "structure": {"cell": {"a": 6.857, "b": 6.949, "c": 12.534, "alpha": 86, "beta": 90.03, "gamma": 89.63}, "sites": [["La", "2i", 0.0531, 0.17, 0.1201], ["La", "2i", 0.12, 0.4157, 0.3621], ["La", "2i", 0.3499, 0.6763, 0.1004], ["La", "2i", 0.3573, 0.2457, 0.629], ["Si", "2i", 0.1457, 0.3457, 0.8832], ["Si", "2i", 0.155, 0.8738, 0.3921], ["Si", "2i", 0.3731, 0.7587, 0.5962], ["Si", "2i", 0.4888, 0.8227, 0.8215], ["O", "2i", 0.0019, 0.5027, 0.8196], ["O", "2i", 0.0076, 0.8287, 0.078], ["O", "2i", 0.0229, 0.2663, 0.5645], ["O", "2i", 0.0843, 0.07, 0.3274], ["O", "2i", 0.2293, 0.5818, 0.6187], ["O", "2i", 0.2447, 0.4045, 0.9941], ["O", "2i", 0.2933, 0.7328, 0.3235], ["O", "2i", 0.2916, 0.9172, 0.5001], ["O", "2i", 0.3092, 0.7836, 0.9027], ["O", "2i", 0.3229, 0.276, 0.81], ["O", "2i", 0.368, 0.0146, 0.136], ["O", "2i", 0.3742, 0.3606, 0.2052], ["O", "2i", 0.3962, 0.8954, 0.6986], ["O", "2i", 0.4216, 0.3234, 0.4436]], "relaxed_in": "r²SCAN", "starting_structure": "a calculated one from the Open Quantum Materials Database"}, "values": {"infrared_active_lines": 63, "strongest_line_cm-1": 935, "its_intensity_km_per_mol": 687, "total_intensity_km_per_mol": 9191, "highest_polar_longitudinal_frequency_cm-1": 1060, "lines": [{"frequency_cm-1": 49, "symmetry": "Au", "relative_intensity": 2, "raman_active": false, "kinetic_energy": "La 75%, O 20%"}, {"frequency_cm-1": 52, "symmetry": "Ag", "relative_intensity": null, "raman_active": true, "kinetic_energy": "La 79%"}, {"frequency_cm-1": 54, "symmetry": "Ag", "relative_intensity": null, "raman_active": true, "kinetic_energy": "La 75%, O 23%"}, {"frequency_cm-1": 65, "symmetry": "Au", "relative_intensity": 2, "raman_active": false, "kinetic_energy": "La 73%, O 20%"}, {"frequency_cm-1": 73, "symmetry": "Ag", "relative_intensity": null, "raman_active": true, "kinetic_energy": "La 78%, O 16%"}, {"frequency_cm-1": 77, "symmetry": "Ag", "relative_intensity": null, "raman_active": true, "kinetic_energy": "La 73%, O 21%"}, {"frequency_cm-1": 80, "symmetry": "Au", "relative_intensity": 3, "raman_active": false, "kinetic_energy": "La 72%, O 21%"}, {"frequency_cm-1": 82, "symmetry": "Au", "relative_intensity": 3, "raman_active": false, "kinetic_energy": "La 77%, O 19%"}, {"frequency_cm-1": 83, "symmetry": "Ag", "relative_intensity": null, "raman_active": true, "kinetic_energy": "La 77%, O 17%"}, {"frequency_cm-1": 97, "symmetry": "Ag", "relative_intensity": null, "raman_active": true, "kinetic_energy": "La 87%"}, {"frequency_cm-1": 100, "symmetry": "Ag", "relative_intensity": null, "raman_active": true, "kinetic_energy": "La 82%"}, {"frequency_cm-1": 104, "symmetry": "Au", "relative_intensity": 18, "raman_active": false, "kinetic_energy": "La 60%, O 27%"}, {"frequency_cm-1": 108, "symmetry": "Ag", "relative_intensity": null, "raman_active": true, "kinetic_energy": "La 71%, O 23%"}, {"frequency_cm-1": 113, "symmetry": "Ag", "relative_intensity": null, "raman_active": true, "kinetic_energy": "La 41%, O 40%, Si 19%"}, {"frequency_cm-1": 117, "symmetry": "Au", "relative_intensity": 14, "raman_active": false, "kinetic_energy": "La 59%, O 32%"}, {"frequency_cm-1": 123, "symmetry": "Au", "relative_intensity": 1, "raman_active": false, "kinetic_energy": "La 73%, O 23%"}, {"frequency_cm-1": 128, "symmetry": "Ag", "relative_intensity": null, "raman_active": true, "kinetic_energy": "La 76%"}, {"frequency_cm-1": 130, "symmetry": "Au", "relative_intensity": 2, "raman_active": false, "kinetic_energy": "La 69%, O 22%"}, {"frequency_cm-1": 138, "symmetry": "Au", "relative_intensity": 4, "raman_active": false, "kinetic_energy": "La 53%, O 37%"}, {"frequency_cm-1": 139, "symmetry": "Ag", "relative_intensity": null, "raman_active": true, "kinetic_energy": "La 63%, O 24%"}, {"frequency_cm-1": 145, "symmetry": "Au", "relative_intensity": 7, "raman_active": false, "kinetic_energy": "La 65%, O 30%"}, {"frequency_cm-1": 145, "symmetry": "Ag", "relative_intensity": null, "raman_active": true, "kinetic_energy": "La 50%, O 40%"}, {"frequency_cm-1": 150, "symmetry": "Ag", "relative_intensity": null, "raman_active": true, "kinetic_energy": "La 64%, O 29%"}, {"frequency_cm-1": 161, "symmetry": "Au", "relative_intensity": 6, "raman_active": false, "kinetic_energy": "O 50%, La 43%"}, {"frequency_cm-1": 163, "symmetry": "Au", "relative_intensity": 4, "raman_active": false, "kinetic_energy": "O 71%, La 24%"}, {"frequency_cm-1": 164, "symmetry": "Ag", "relative_intensity": null, "raman_active": true, "kinetic_energy": "O 78%"}, {"frequency_cm-1": 169, "symmetry": "Ag", "relative_intensity": null, "raman_active": true, "kinetic_energy": "O 64%, La 24%"}, {"frequency_cm-1": 173, "symmetry": "Au", "relative_intensity": 16, "raman_active": false, "kinetic_energy": "O 55%, La 36%"}, {"frequency_cm-1": 175, "symmetry": "Ag", "relative_intensity": null, "raman_active": true, "kinetic_energy": "O 71%, La 20%"}, {"frequency_cm-1": 179, "symmetry": "Ag", "relative_intensity": null, "raman_active": true, "kinetic_energy": "O 62%, La 27%"}, {"frequency_cm-1": 185, "symmetry": "Au", "relative_intensity": 31, "raman_active": false, "kinetic_energy": "O 65%, La 24%"}, {"frequency_cm-1": 186, "symmetry": "Au", "relative_intensity": 35, "raman_active": false, "kinetic_energy": "O 61%, La 22%, Si 18%"}, {"frequency_cm-1": 188, "symmetry": "Ag", "relative_intensity": null, "raman_active": true, "kinetic_energy": "O 60%, La 21%, Si 19%"}, {"frequency_cm-1": 200, "symmetry": "Ag", "relative_intensity": null, "raman_active": true, "kinetic_energy": "O 74%"}, {"frequency_cm-1": 201, "symmetry": "Au", "relative_intensity": 27, "raman_active": false, "kinetic_energy": "O 55%, La 27%, Si 18%"}, {"frequency_cm-1": 204, "symmetry": "Au", "relative_intensity": 1, "raman_active": false, "kinetic_energy": "O 79%"}, {"frequency_cm-1": 206, "symmetry": "Ag", "relative_intensity": null, "raman_active": true, "kinetic_energy": "O 75%"}, {"frequency_cm-1": 206, "symmetry": "Au", "relative_intensity": 3, "raman_active": false, "kinetic_energy": "O 76%"}, {"frequency_cm-1": 213, "symmetry": "Ag", "relative_intensity": null, "raman_active": true, "kinetic_energy": "O 74%, Si 15%"}, {"frequency_cm-1": 218, "symmetry": "Ag", "relative_intensity": null, "raman_active": true, "kinetic_energy": "O 68%, La 21%", "motion": "stretches La–O"}, {"frequency_cm-1": 220, "symmetry": "Au", "relative_intensity": 3, "raman_active": false, "kinetic_energy": "O 76%"}, {"frequency_cm-1": 224, "symmetry": "Au", "relative_intensity": 22, "raman_active": false, "kinetic_energy": "O 69%, La 23%", "motion": "stretches La–O"}, {"frequency_cm-1": 227, "symmetry": "Ag", "relative_intensity": null, "raman_active": true, "kinetic_energy": "O 75%, La 16%", "motion": "stretches La–O"}, {"frequency_cm-1": 228, "symmetry": "Ag", "relative_intensity": null, "raman_active": true, "kinetic_energy": "O 70%, Si 17%", "motion": "stretches La–O"}, {"frequency_cm-1": 233, "symmetry": "Au", "relative_intensity": 31, "raman_active": false, "kinetic_energy": "O 71%", "motion": "bends Si₃O₁₀ groups"}, {"frequency_cm-1": 235, "symmetry": "Ag", "relative_intensity": null, "raman_active": true, "kinetic_energy": "O 75%, La 17%", "motion": "stretches La–O"}, {"frequency_cm-1": 238, "symmetry": "Au", "relative_intensity": 14, "raman_active": false, "kinetic_energy": "O 85%", "motion": "stretches La–O"}, {"frequency_cm-1": 242, "symmetry": "Au", "relative_intensity": 9, "raman_active": false, "kinetic_energy": "O 77%", "motion": "stretches La–O"}, {"frequency_cm-1": 245, "symmetry": "Ag", "relative_intensity": null, "raman_active": true, "kinetic_energy": "O 71%, La 18%", "motion": "stretches La–O"}, {"frequency_cm-1": 252, "symmetry": "Au", "relative_intensity": 5, "raman_active": false, "kinetic_energy": "O 90%", "motion": "stretches La–O"}, {"frequency_cm-1": 252, "symmetry": "Ag", "relative_intensity": null, "raman_active": true, "kinetic_energy": "O 85%", "motion": "stretches La–O"}, {"frequency_cm-1": 258, "symmetry": "Ag", "relative_intensity": null, "raman_active": true, "kinetic_energy": "O 83%", "motion": "stretches La–O"}, {"frequency_cm-1": 260, "symmetry": "Au", "relative_intensity": 8, "raman_active": false, "kinetic_energy": "O 84%", "motion": "bends Si₃O₁₀ groups"}, {"frequency_cm-1": 268, "symmetry": "Ag", "relative_intensity": null, "raman_active": true, "kinetic_energy": "O 75%, Si 19%", "motion": "stretches La–O"}, {"frequency_cm-1": 272, "symmetry": "Au", "relative_intensity": 46, "raman_active": false, "kinetic_energy": "O 68%, Si 20%", "motion": "stretches La–O"}, {"frequency_cm-1": 274, "symmetry": "Au", "relative_intensity": 13, "raman_active": false, "kinetic_energy": "O 70%, Si 21%", "motion": "bends Si₃O₁₀ groups"}, {"frequency_cm-1": 277, "symmetry": "Ag", "relative_intensity": null, "raman_active": true, "kinetic_energy": "O 83%", "motion": "bends Si₃O₁₀ groups"}, {"frequency_cm-1": 284, "symmetry": "Au", "relative_intensity": 1, "raman_active": false, "kinetic_energy": "O 82%", "motion": "stretches La–O"}, {"frequency_cm-1": 297, "symmetry": "Ag", "relative_intensity": null, "raman_active": true, "kinetic_energy": "O 74%, Si 20%", "motion": "stretches La–O"}, {"frequency_cm-1": 314, "symmetry": "Au", "relative_intensity": 3, "raman_active": false, "kinetic_energy": "O 89%", "motion": "bends Si₃O₁₀ groups"}, {"frequency_cm-1": 326, "symmetry": "Ag", "relative_intensity": null, "raman_active": true, "kinetic_energy": "O 89%", "motion": "bends Si₃O₁₀ groups"}, {"frequency_cm-1": 327, "symmetry": "Au", "relative_intensity": 7, "raman_active": false, "kinetic_energy": "O 86%", "motion": "bends Si₃O₁₀ groups"}, {"frequency_cm-1": 333, "symmetry": "Ag", "relative_intensity": null, "raman_active": true, "kinetic_energy": "O 82%", "motion": "bends Si₃O₁₀ groups"}, {"frequency_cm-1": 349, "symmetry": "Au", "relative_intensity": 3, "raman_active": false, "kinetic_energy": "O 88%", "motion": "bends Si₃O₁₀ groups"}, {"frequency_cm-1": 353, "symmetry": "Ag", "relative_intensity": null, "raman_active": true, "kinetic_energy": "O 89%", "motion": "bends Si₃O₁₀ groups"}, {"frequency_cm-1": 360, "symmetry": "Ag", "relative_intensity": null, "raman_active": true, "kinetic_energy": "O 81%, Si 16%", "motion": "bends Si₃O₁₀ groups"}, {"frequency_cm-1": 366, "symmetry": "Au", "relative_intensity": 1, "raman_active": false, "kinetic_energy": "O 88%", "motion": "bends Si₃O₁₀ groups"}, {"frequency_cm-1": 374, "symmetry": "Ag", "relative_intensity": null, "raman_active": true, "kinetic_energy": "O 89%", "motion": "bends Si₃O₁₀ groups"}, {"frequency_cm-1": 384, "symmetry": "Au", "relative_intensity": 7, "raman_active": false, "kinetic_energy": "O 80%, Si 18%", "motion": "bends Si₃O₁₀ groups"}, {"frequency_cm-1": 384, "symmetry": "Ag", "relative_intensity": null, "raman_active": true, "kinetic_energy": "O 87%", "motion": "bends Si₃O₁₀ groups"}, {"frequency_cm-1": 394, "symmetry": "Au", "relative_intensity": 9, "raman_active": false, "kinetic_energy": "O 87%", "motion": "stretches La–O"}, {"frequency_cm-1": 424, "symmetry": "Ag", "relative_intensity": null, "raman_active": true, "kinetic_energy": "O 86%", "motion": "stretches La–O"}, {"frequency_cm-1": 426, "symmetry": "Au", "relative_intensity": 28, "raman_active": false, "kinetic_energy": "O 72%, Si 27%", "motion": "bends Si₃O₁₀ groups"}, {"frequency_cm-1": 430, "symmetry": "Ag", "relative_intensity": null, "raman_active": true, "kinetic_energy": "O 71%, Si 27%", "motion": "bends Si₃O₁₀ groups"}, {"frequency_cm-1": 430, "symmetry": "Au", "relative_intensity": 3, "raman_active": false, "kinetic_energy": "O 87%", "motion": "bends SiO₄ groups"}, {"frequency_cm-1": 440, "symmetry": "Au", "relative_intensity": 16, "raman_active": false, "kinetic_energy": "O 84%, Si 16%", "motion": "bends Si₃O₁₀ groups"}, {"frequency_cm-1": 448, "symmetry": "Ag", "relative_intensity": null, "raman_active": true, "kinetic_energy": "O 76%, Si 23%", "motion": "bends Si₃O₁₀ groups"}, {"frequency_cm-1": 455, "symmetry": "Au", "relative_intensity": 21, "raman_active": false, "kinetic_energy": "O 80%, Si 19%", "motion": "bends Si₃O₁₀ groups"}, {"frequency_cm-1": 461, "symmetry": "Ag", "relative_intensity": null, "raman_active": true, "kinetic_energy": "O 89%", "motion": "bends Si₃O₁₀ groups"}, {"frequency_cm-1": 472, "symmetry": "Au", "relative_intensity": 35, "raman_active": false, "kinetic_energy": "O 75%, Si 25%", "motion": "bends Si₃O₁₀ groups"}, {"frequency_cm-1": 472, "symmetry": "Ag", "relative_intensity": null, "raman_active": true, "kinetic_energy": "O 86%", "motion": "bends Si₃O₁₀ groups"}, {"frequency_cm-1": 485, "symmetry": "Au", "relative_intensity": 14, "raman_active": false, "kinetic_energy": "O 72%, Si 27%", "motion": "bends Si₃O₁₀ groups"}, {"frequency_cm-1": 491, "symmetry": "Ag", "relative_intensity": null, "raman_active": true, "kinetic_energy": "O 79%, Si 19%", "motion": "stretches La–O"}, {"frequency_cm-1": 494, "symmetry": "Ag", "relative_intensity": null, "raman_active": true, "kinetic_energy": "O 79%, Si 19%", "motion": "bends Si₃O₁₀ groups"}, {"frequency_cm-1": 496, "symmetry": "Au", "relative_intensity": 9, "raman_active": false, "kinetic_energy": "O 83%, Si 16%", "motion": "bends Si₃O₁₀ groups"}, {"frequency_cm-1": 499, "symmetry": "Au", "relative_intensity": 13, "raman_active": false, "kinetic_energy": "O 76%, Si 23%", "motion": "bends Si₃O₁₀ groups"}, {"frequency_cm-1": 512, "symmetry": "Au", "relative_intensity": 9, "raman_active": false, "kinetic_energy": "O 77%, Si 22%", "motion": "bends Si₃O₁₀ groups"}, {"frequency_cm-1": 513, "symmetry": "Ag", "relative_intensity": null, "raman_active": true, "kinetic_energy": "O 72%, Si 27%", "motion": "bends Si₃O₁₀ groups"}, {"frequency_cm-1": 523, "symmetry": "Ag", "relative_intensity": null, "raman_active": true, "kinetic_energy": "O 73%, Si 26%", "motion": "bends Si₃O₁₀ groups"}, {"frequency_cm-1": 526, "symmetry": "Au", "relative_intensity": 11, "raman_active": false, "kinetic_energy": "O 73%, Si 26%", "motion": "bends Si₃O₁₀ groups"}, {"frequency_cm-1": 530, "symmetry": "Ag", "relative_intensity": null, "raman_active": true, "kinetic_energy": "O 79%, Si 20%", "motion": "bends SiO₄ groups"}, {"frequency_cm-1": 533, "symmetry": "Au", "relative_intensity": 5, "raman_active": false, "kinetic_energy": "O 79%, Si 20%", "motion": "stretches La–O"}, {"frequency_cm-1": 541, "symmetry": "Ag", "relative_intensity": null, "raman_active": true, "kinetic_energy": "O 80%, Si 19%", "motion": "bends Si₃O₁₀ groups"}, {"frequency_cm-1": 544, "symmetry": "Au", "relative_intensity": 7, "raman_active": false, "kinetic_energy": "O 75%, Si 24%", "motion": "bends SiO₄ groups"}, {"frequency_cm-1": 554, "symmetry": "Ag", "relative_intensity": null, "raman_active": true, "kinetic_energy": "O 76%, Si 23%", "motion": "bends SiO₄ groups"}, {"frequency_cm-1": 559, "symmetry": "Ag", "relative_intensity": null, "raman_active": true, "kinetic_energy": "O 79%, Si 20%", "motion": "bends Si₃O₁₀ groups"}, {"frequency_cm-1": 570, "symmetry": "Au", "relative_intensity": 2, "raman_active": false, "kinetic_energy": "O 84%, Si 15%", "motion": "bends Si₃O₁₀ groups"}, {"frequency_cm-1": 665, "symmetry": "Au", "relative_intensity": 15, "raman_active": false, "kinetic_energy": "Si 59%, O 41%", "motion": "stretches Si–O"}, {"frequency_cm-1": 670, "symmetry": "Ag", "relative_intensity": null, "raman_active": true, "kinetic_energy": "Si 56%, O 43%", "motion": "stretches Si–O"}, {"frequency_cm-1": 691, "symmetry": "Au", "relative_intensity": 33, "raman_active": false, "kinetic_energy": "O 66%, Si 33%", "motion": "stretches Si–O symmetrically"}, {"frequency_cm-1": 697, "symmetry": "Ag", "relative_intensity": null, "raman_active": true, "kinetic_energy": "O 69%, Si 31%", "motion": "stretches Si–O symmetrically"}, {"frequency_cm-1": 816, "symmetry": "Au", "relative_intensity": 82, "raman_active": false, "kinetic_energy": "O 64%, Si 36%", "motion": "stretches Si–O antisymmetrically"}, {"frequency_cm-1": 818, "symmetry": "Ag", "relative_intensity": null, "raman_active": true, "kinetic_energy": "O 76%, Si 24%", "motion": "stretches Si–O"}, {"frequency_cm-1": 829, "symmetry": "Au", "relative_intensity": 95, "raman_active": false, "kinetic_energy": "O 77%, Si 23%", "motion": "stretches Si–O"}, {"frequency_cm-1": 833, "symmetry": "Ag", "relative_intensity": null, "raman_active": true, "kinetic_energy": "O 64%, Si 35%", "motion": "stretches Si–O antisymmetrically"}, {"frequency_cm-1": 839, "symmetry": "Au", "relative_intensity": 51, "raman_active": false, "kinetic_energy": "O 75%, Si 25%", "motion": "stretches Si–O"}, {"frequency_cm-1": 855, "symmetry": "Ag", "relative_intensity": null, "raman_active": true, "kinetic_energy": "O 82%, Si 18%", "motion": "stretches Si–O"}, {"frequency_cm-1": 862, "symmetry": "Au", "relative_intensity": 63, "raman_active": false, "kinetic_energy": "O 69%, Si 31%", "motion": "stretches Si–O"}, {"frequency_cm-1": 866, "symmetry": "Ag", "relative_intensity": null, "raman_active": true, "kinetic_energy": "O 68%, Si 32%", "motion": "stretches Si–O"}, {"frequency_cm-1": 869, "symmetry": "Ag", "relative_intensity": null, "raman_active": true, "kinetic_energy": "O 83%, Si 17%", "motion": "stretches Si–O"}, {"frequency_cm-1": 869, "symmetry": "Au", "relative_intensity": 28, "raman_active": false, "kinetic_energy": "O 89%", "motion": "stretches Si–O"}, {"frequency_cm-1": 898, "symmetry": "Ag", "relative_intensity": null, "raman_active": true, "kinetic_energy": "O 77%, Si 23%", "motion": "stretches Si–O antisymmetrically"}, {"frequency_cm-1": 901, "symmetry": "Au", "relative_intensity": 76, "raman_active": false, "kinetic_energy": "O 68%, Si 32%", "motion": "stretches Si–O antisymmetrically"}, {"frequency_cm-1": 911, "symmetry": "Au", "relative_intensity": 20, "raman_active": false, "kinetic_energy": "O 82%, Si 17%", "motion": "stretches Si–O"}, {"frequency_cm-1": 913, "symmetry": "Ag", "relative_intensity": null, "raman_active": true, "kinetic_energy": "O 70%, Si 30%", "motion": "stretches Si–O"}, {"frequency_cm-1": 922, "symmetry": "Ag", "relative_intensity": null, "raman_active": true, "kinetic_energy": "O 70%, Si 30%", "motion": "stretches Si–O"}, {"frequency_cm-1": 922, "symmetry": "Au", "relative_intensity": 5, "raman_active": false, "kinetic_energy": "O 72%, Si 28%", "motion": "stretches Si–O"}, {"frequency_cm-1": 935, "symmetry": "Au", "relative_intensity": 100, "raman_active": false, "kinetic_energy": "O 60%, Si 40%", "motion": "stretches Si–O antisymmetrically"}, {"frequency_cm-1": 938, "symmetry": "Ag", "relative_intensity": null, "raman_active": true, "kinetic_energy": "O 57%, Si 43%", "motion": "stretches Si–O antisymmetrically"}, {"frequency_cm-1": 938, "symmetry": "Au", "relative_intensity": 54, "raman_active": false, "kinetic_energy": "O 56%, Si 44%", "motion": "stretches Si–O antisymmetrically"}, {"frequency_cm-1": 944, "symmetry": "Ag", "relative_intensity": null, "raman_active": true, "kinetic_energy": "O 61%, Si 39%", "motion": "stretches Si–O antisymmetrically"}, {"frequency_cm-1": 954, "symmetry": "Ag", "relative_intensity": null, "raman_active": true, "kinetic_energy": "O 57%, Si 43%", "motion": "stretches Si–O antisymmetrically"}, {"frequency_cm-1": 956, "symmetry": "Ag", "relative_intensity": null, "raman_active": true, "kinetic_energy": "O 58%, Si 42%", "motion": "stretches Si–O antisymmetrically"}, {"frequency_cm-1": 965, "symmetry": "Au", "relative_intensity": 96, "raman_active": false, "kinetic_energy": "O 55%, Si 45%", "motion": "stretches Si–O antisymmetrically"}, {"frequency_cm-1": 975, "symmetry": "Au", "relative_intensity": 13, "raman_active": false, "kinetic_energy": "O 64%, Si 36%", "motion": "stretches Si–O"}, {"frequency_cm-1": 983, "symmetry": "Ag", "relative_intensity": null, "raman_active": true, "kinetic_energy": "O 59%, Si 41%", "motion": "stretches Si–O antisymmetrically"}, {"frequency_cm-1": 990, "symmetry": "Au", "relative_intensity": 36, "raman_active": false, "kinetic_energy": "O 58%, Si 42%", "motion": "stretches Si–O antisymmetrically"}, {"frequency_cm-1": 1008, "symmetry": "Au", "relative_intensity": 38, "raman_active": false, "kinetic_energy": "O 59%, Si 41%", "motion": "stretches Si–O"}, {"frequency_cm-1": 1012, "symmetry": "Ag", "relative_intensity": null, "raman_active": true, "kinetic_energy": "O 62%, Si 38%", "motion": "stretches Si–O"}]}, "ground_state": {"method": "r²SCAN", "program": "dft", "energy_above_hull_meV_per_atom": 17, "magnetic_order": "none"}, "notes_on_the_results": {"notes": ["The second strongest line, at 965 cm⁻¹, is 96% as strong as the strongest, so a small error could make them change places.", "The Born charges, as means over directions and each element's atoms, are 4.10 for La, 3.30 for Si and −2.11 for O. A line's dipole needn't follow from the mean Born charges, since their principal values run from −3.18 to −1.18 for O.", "The remaining notes are on the crystal's structure and ground state.", "The crystal lies 17 meV per atom above another structure of this formula, in space group P4_1."]}, "run_times": {"this_property": ["r²SCAN DFPT Γ-point phonons, permittivity and Born charges with their ground state (44 atoms, 16 k-points, further k-points of its own for the field's response): 2.2 min on 16 vCPUs (AMD EPYC)."]}}